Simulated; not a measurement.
{"molecule": "RhMe3", "what": "The cross section and rate for the ionisation of trimethylrhodium by electrons, with its polarisability, in the gas", "formula": "C3H9Rh", "ligands": {"Me": "methyl"}, "about": "Each species is calculated as one molecule in vacuum, in its lowest form found. Molecules are chosen to fill series, and some have never been made.", "series": ["The ions of MMe3, in the gas", "The ions of RhX3, in the gas", "The ions of RhMeₙ, in the gas", "The ions of RhMe₃₋ₙFₙ, in the gas", "The ions of RhMe₃₋ₙClₙ, in the gas"], "method": {"structure": "The lowest form found of the neutral, a singlet, from starts that the learned potential OrbMol-v2 proposed. It was relaxed in ωB97X-D3(BJ), in PySCF.", "cross_section": "The binary-encounter-Bethe (BEB) model of Kim and Rudd (Phys. Rev. A 50, 3954), a formula with no fitted constant, on the binding and kinetic energies of Hartree–Fock orbitals from PySCF 2.15.1. Those are in def2-TZVP. The level with the largest share (56%) of the orbital that ωB97X-D3(BJ)'s ion lacks is moved to ωB97M-V's vertical ionisation energy, as is any that lies above that, and the others keep Hartree–Fock's energies, which are often too deep. The rates depend strongly on those levels, so they're rougher than the peak. It's the total over all the ions that a collision gives, but leaves out excitation followed by autoionisation. Orbitals of like energies are listed together. Atoms beyond Ne have that basis uncontracted, and SBKJC core potentials, after Huo and Kim (Chem. Phys. Lett. 319, 576). Ionisation from those cores is left out.", "on_G₀W₀'s_levels": "The same sum, on ωB97X-D3(BJ)'s orbitals in that basis, with their binding energies from PySCF's G₀W₀ (density-fitted, by analytic continuation), and with no level moved. Each estimates a band of the photoelectron spectrum, without spin–orbit coupling, though beyond about 20 eV a real band often breaks up into satellites. Levels that DFT puts deeper than 40 eV only keep DFT's energies, and are marked so. A level's make-up is Löwdin's, in the free atoms' orbitals.", "dipole_and_polarisability": "ωB97M-V without its VV10 term, in PySCF, with all electrons in x2c-TZVPPall and diffuse functions. The polarisability is the electronic part alone, from the dipole in small static fields."}, "checks_against_measurements": ["On 1 measured peak cross section of a transition metal's compound, BEB on Hartree–Fock's levels is off by 0.30 Å² (2.0%), but that is too few to judge. BEB on G₀W₀'s levels is off by 9.7%.", "The rates, and the cross sections away from the peak, aren't checked.", "On 23 measured first photoelectron bands of transition metals' compounds (mostly closed shells), G₀W₀ is off by a mean of 0.25 eV (2.6%) and at most 0.7 eV, which passes the limit of 5% that was set beforehand. Their deeper levels aren't checked.", "On 16 measured polarisabilities (of hydrides, halides, three metallocenes and OsO4), ωB97M-V is off by a mean of 0.31 Å³ (3.6%), which passes the limit of 6% that was set beforehand, as do its trends. It had no case like this one, so this counts as unchecked."], "vertical_ionisation_energy_eV": {"ωB97M-V": 8.01, "PBE0-D3(BJ)": 7.89, "r²SCAN-D4": 7.84, "B2GP-PLYP-D3(BJ)": 8.03, "CCSD(T)": 8.05}, "Hartree–Fock_orbitals_[binding_eV,kinetic_eV,electrons]": [[10.1, 39.6, 2], [10.9, 69.2, 4], [11.1, 58.7, 2, "moved to the ionisation energy"], [11.6, 47.7, 4], [14.2, 26.5, 6], [15.5, 30.7, 6], [24.5, 33.9, 6], [64.0, 64.8, 6], [101.5, 43.2, 2], [304.9, 436.0, 6]], "BEB_cross_section_Å²": {"10 eV": 0.296, "12 eV": 0.989, "15 eV": 2.67, "20 eV": 6.22, "30 eV": 11.0, "50 eV": 14.8, "70 eV": 15.6, "100 eV": 15.2, "200 eV": 12.2, "500 eV": 7.2, "1000 eV": 4.38}, "its_peak": {"eV": 74, "Å²": 15.6}, "BEB_rate_coefficient_for_Maxwellian_electrons_m³_per_s": {"kT = 2 eV": {"value": 5.6e-16, "with_the_methods'_highest_and_lowest_ionisation_energies": [5.5e-16, 6e-16]}, "kT = 3 eV": {"value": 3.9e-15, "with_the_methods'_highest_and_lowest_ionisation_energies": [3.9e-15, 4.1e-15]}, "kT = 5 eV": {"value": 2.3e-14, "with_the_methods'_highest_and_lowest_ionisation_energies": [2.3e-14, 2.4e-14]}, "kT = 10 eV": {"value": 1.1e-13, "with_the_methods'_highest_and_lowest_ionisation_energies": [1.1e-13, 1.1e-13]}}, "on_G₀W₀'s_levels": {"G₀W₀_levels_[binding_eV,kinetic_eV,electrons,make-up]": [[8.1, 67.2, 2, "83% Rh 4d"], [8.4, 70.6, 4, "86% Rh 4d"], [10.1, 31.7, 2, "77% C 2p"], [10.9, 51.0, 4, "50% Rh 4d, 43% C 2p"], [13.4, 27.2, 6, "58% C 2p, 39% H 1s"], [14.2, 27.7, 6, "54% C 2p, 31% H 1s"], [21.5, 34.8, 6, "52% C 2s, 40% H 1s"], [55.8, 65.1, 6, "98% Rh 4p", "DFT's"], [89.1, 43.8, 2, "96% Rh 4s", "DFT's"], [279.2, 435.6, 6, "99% C 1s", "DFT's"]], "BEB_cross_section_Å²": {"10 eV": 0.622, "12 eV": 1.76, "15 eV": 4.03, "20 eV": 8.14, "30 eV": 13.5, "50 eV": 17.4, "70 eV": 18.1, "100 eV": 17.5, "200 eV": 13.8, "500 eV": 8.11, "1000 eV": 4.92}, "its_peak": {"eV": 70, "Å²": 18.1}, "BEB_rate_coefficient_for_Maxwellian_electrons_m³_per_s": {"kT = 2 eV": 9.1e-16, "kT = 3 eV": 5.8e-15, "kT = 5 eV": 3.2e-14, "kT = 10 eV": 1.4e-13}, "agreement": "Its first level, at 8.15 eV, is 1% above ωB97M-V's vertical ionisation energy without its spin–orbit shift. Its peak is 16% above that on Hartree–Fock's levels, and its rate at kT = 3 eV is 49% above theirs."}, "in_ωB97M-V": {"dipole_moment_D": 1.29, "mean_polarisability_Å³": 12.3}, "atoms_in_ωB97X-D3(BJ)_Å": "Rh 0.000 0.000 0.000; C 1.825 0.046 0.743; H 2.385 0.956 0.475; H 1.754 -0.019 1.846; H 2.376 -0.838 0.369; C -0.551 1.804 0.572; H 0.180 2.587 0.317; H -1.517 2.044 0.088; H -0.696 1.792 1.670; C 0.474 0.460 -1.857; H -0.461 0.660 -2.417; H 1.132 1.339 -1.937; H 0.982 -0.411 -2.313", "run_times": ["ωB97X-D3(BJ) relaxations of a neutral species, with its vibrations, and its single points in four functionals and with spin–orbit coupling, and its ions at that structure, its Hartree–Fock orbitals and its dipole in small fields, in PySCF (13 atoms): 552 s on 4 vCPUs (AMD EPYC).", "ωB97X-D3(BJ) single points of a neutral and its cation, with the neutral's Hartree–Fock orbitals and G0W0 levels, in PySCF (13 atoms): 28 s on 4 vCPUs (AMD EPYC)."]}